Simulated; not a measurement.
{"material": "rutile TiO₂ with 1 Gd for Ti and 1 interstitial H in 16 formula units, in the lowest arrangement found, stress-free", "wanted": "its permittivity, soft modes and gap, as a capacitor's dielectric", "series": ["rutile TiO₂ with 1 M for Ti and 1 interstitial H in 16 formula units, in the lowest arrangement found, stress-free: M changes", "rutile TiO₂ with n times 1 Gd for Ti and 1 interstitial H, in the lowest arrangement found, stress-free: the share changes", "rutile TiO₂ with 1 Gd for Ti in 16 formula units, made neutral, in the lowest arrangement found, stress-free: what makes it neutral changes"], "method": "Plane-wave PAW DFT in VASP 6.6.1 (a patched build, r10), at 0 K and without spin, in a neutral periodic cell, Ti₁₅GdHO₃₂. It has a cutoff of 600 eV, mostly the GW potentials, a correction for Pulay stress, and 8 k-points, moved a quarter of a step off Γ. The 4f shell of Gd is held in the core. The learned potential PET-MAD relaxed all 10 distinct arrangements of the added and missing atoms. It then searched for distortions from 214 shaken starts, and PBEsol relaxed its lowest 6 minima and went on from the lowest. The arrangements had two searches, of which the second and longer favoured symmetric ones, and replaced the first only if PBEsol put it 3 meV per formula unit lower. Each functional relaxed the atoms and the lattice itself, and went on downhill wherever a vibration at Γ was unstable, alone or with a strain, whose stiffness was taken from the learned potential. So only distortions with this cell's period were tried. Force constants are by central differences: along all 144 directions in PBEsol, and along the soft and polar ones (19 in r²SCAN+rVV10 and 25 in the LDA) in the others, with PBEsol's between the rest. Optical permittivities and Born charges are by perturbation theory, which VASP doesn't have for meta-GGAs. So each permittivity that is labelled r²SCAN+rVV10 has that functional's structure and forces, but PBEsol's optical part and Born charges on that structure. For fields of 1 MV/cm, the atoms are relaxed at fixed strain under the field's forces on their zero-field Born charges, with the symmetry that the field leaves. Gaps are on a finer mesh through Γ. A hybrid's is for the r²SCAN+rVV10 structure, as PBEsol's gap there plus the hybrid's change from it on a coarse mesh. The dielectric-dependent hybrid is PBE0 with its share of exact exchange set to 1 over PBEsol's mean optical permittivity there.", "definitions": "Permittivities are relative and at fixed strain, for one domain with classical ions at 0 K, and have no part from moving walls, hopping defects or carriers. a, b and c are the conventional axes of the ideal rutile structure, as this cell deforms them. Where it shears them, values along a, b and c are along the three perpendicular directions that lie nearest to them. A mean is a third of the trace. A numerical range is for every force constant being 0.1 eV/Å² stiffer or softer, and a permittivity is given as over a value where a direction that carries a dipole is too flat to resolve. The permittivity between two fields is the change in electric displacement over the change in field, each applied to the relaxed cell. An axis's soft mode is the lowest transverse vibration that gives at least a tenth of the ions' permittivity along it, or else the one that gives most. Where several give about a tenth, a slight change in the forces can change which that is. A negative frequency is an imaginary one. A polar distortion is one that allows a polarisation which the ions on their ideal sites wouldn't, and may be only a dopant's off-centring. Shifts are from the nearest ideal sites, less the anions' mean shift. Their polarisation has no part from the electrons, and includes that of the atoms that move around a dopant or vacancy, which isn't ferroelectricity. Space groups hold within 0.012 Å, and coordinations are Hoppe's effective ones. A cell's framework is the bonds of the cations on Ti's sites, up to 1.3 times each one's mean length. The cell counts as its phase while it keeps most of the ideal framework's bonds, gains few others, and keeps roughly its shape, so it may be tilted, distorted, or rebuilt around a dopant.", "known_errors": ["Against measurements, where the first method is judged by marks that were set beforehand. In these checks alone, a cell with any polar distortion counts as having a 1/ε of 0, since none of the measured crystals is ferroelectric.", "1/ε of rutile, anatase, SnO₂ and GeO₂ at room temperature, in r²SCAN+rVV10, PBEsol and the LDA: 7 values are off by a mean 27%, 31% and 21%, or with signs −23%, −31% and −19% (mark 20%). That misses.", "1/ε of rutile, titanates and BaZrO₃ under 50 K, in r²SCAN+rVV10, PBEsol and the LDA: 6 values are off by a mean 32%, 49% and 31%, or with signs −27%, −49% and −2.7% (mark 20%). That misses.", "1/ε between undoped oxides or their axes, in r²SCAN+rVV10, PBEsol and the LDA: 20 changes are off by 23%, 24% and 26% of their mean size (mark 50%); the sign is right in 20, 20 and 20 of 20 (mark 80%). That passes. Scored again afterwards, with each polar cell's own permittivity: 20 changes are off by 24%, 26% and 26% of their mean size; the sign is right in 20, 19 and 20 of 20.", "1/ε with doping or alloying, in rutile, perovskites and MgO, where Al in rutile has only a sign, in r²SCAN+rVV10, PBEsol and the LDA: 7 changes are off by 132%, 122% and 136% of their mean size (mark 50%); the sign is right in 8, 5 and 7 of 10 (mark 80%). That misses. Scored again afterwards, with each polar cell's own permittivity: 7 changes are off by 62%, 72% and 63% of their mean size; the sign is right in 8, 6 and 7 of 10.", "SrTiO₃'s permittivity between ±1 MV/cm at room temperature, from a fit that is probably extrapolated, and which of two directions in rutile a field lowers more, in r²SCAN+rVV10, PBEsol and the LDA: 1 value is off by 39%, 54% and 17%, or with signs 39%, 54% and 17% (mark 30%); the sign is right in 1, 1 and 1 of 1 (mark 100%). That misses.", "Undoped oxides' soft modes at room temperature, in r²SCAN+rVV10, PBEsol and the LDA: 11 values are off by a mean 17%, 27% and 15%, or with signs −14%, −27% and −9% (mark 15%). That misses.", "Undoped oxides' lattice constants at room temperature, in r²SCAN+rVV10, PBEsol and the LDA: 12 values are off by a mean 0.2%, 0.3% and 1.2%, or with signs −0.2%, −0.3% and −1.2% (mark 0.5%). That passes.", "Undoped oxides' optical permittivity, which for the first method is PBEsol's on its structure, in r²SCAN+rVV10, PBEsol and the LDA: 7 values are off by a mean 15%, 16% and 15%, or with signs 15%, 16% and 15% (mark 10%). That misses.", "Undoped oxides' gaps, mostly optical ones, in HSE06, the dielectric-dependent hybrid, r²SCAN+rVV10, PBEsol and the LDA: 18 values are off by a mean 8%, 6%, 29%, 42% and 40%, or with signs −2.6%, 3.0%, −29%, −42% and −40% (mark 10%); 11 changes are off by 38%, 20%, 38%, 48% and 43% of their mean size (mark 50%); the sign is right in 10, 11, 10, 9 and 10 of 11 (mark 80%). That passes.", "Undoped rutile TiO₂ is much too soft here. Its permittivity in r²SCAN+rVV10 is about 270 along a and 440 along c, against a measured 90 and 167 at room temperature, and 115 and 251 at 4 K (Samara and Peercy). So it probably turns polar too readily with strain or dopants. In PBEsol even the stress-free crystal distorts, by its vibration at (½, ½, ¼), which the real one doesn't.", "A ferroelectric cell's permittivity is that of one frozen domain. So a dopant or strain that makes it more polar can lower it here, and yet raise it at room temperature, by bringing the Curie point nearer. No such permittivity has a check against measurements.", "A finer k-mesh moved a soft mode's force constant by up to 0.1 eV/Å² in rutile, anatase and SrTiO₃, which is about 3% of a permittivity of 100, and 30% of one of 1,000. Equivalent axes can differ by as much. Four cases were repeated whole on finer meshes, which moved their gaps by under 1%.", "In the first 63 repeats in Quantum ESPRESSO, with other potentials, PBEsol's 1/ε differed by a median 3%. Soft crystals differed more: KTaO₃'s permittivity was about 330 here and 2,500 there, and BaO's 109 and 75.", "A doped cell is one arrangement, and not an average over them. So the arrangement, and the cell's shape, can decide the sign of a change, and of a trend with the share.", "The learned potential slightly favours polar forms. Of the first 135 cells that were searched again from another seed, two ended lower, by 1 and 4 meV per formula unit. "], "doubts": ["Some of these results are doubtful; see the notes after them."], "static_permittivity_along_a_b_c": {"r²SCAN+rVV10": [137, 165, 218], "PBEsol": [141, 183, 263], "LDA": [114, 133, 219]}, "mean_static_permittivity": {"r²SCAN+rVV10": 173, "PBEsol": 196, "LDA": 155}, "principal_static_permittivities": {"r²SCAN+rVV10": [123, 178, 219], "PBEsol": [128, 195, 263], "LDA": [107, 139, 220]}, "optical_permittivity_along_a_b_c": {"PBEsol on the r²SCAN+rVV10 structure": [6.85, 6.83, 8.01], "PBEsol": [6.79, 6.77, 7.93], "LDA": [6.96, 6.96, 8.11]}, "along c (the most polarisable axis in PBEsol)": {"static_permittivity's_numerical_range": {"r²SCAN+rVV10": [204, 235], "PBEsol": [239, 295], "LDA": [207, 235]}, "permittivity_between_fields_of_±1_MV_per_cm": {"r²SCAN+rVV10": 260, "PBEsol": 323, "LDA": 222}, "polarisation_gained_in_each_field_uC_per_cm2": {"r²SCAN+rVV10": [15.31, 30.56], "PBEsol": [16.35, 40.6], "LDA": [14.73, 24.32]}, "energy_stored_in_each_field_J_per_cm3": {"r²SCAN+rVV10": [7.09, 11.95], "PBEsol": [7.19, 15.67], "LDA": [6.81, 11.04]}}, "soft_mode_along_a_b_c_per_cm": {"r²SCAN+rVV10": [51, 55, 82], "PBEsol": [48, 48, 66], "LDA": [158, 95, 77]}, "its_share_of_the_ions'_permittivity": {"r²SCAN+rVV10": [0.12, 0.27, 0.26], "PBEsol": [0.13, 0.18, 0.25], "LDA": [0.24, 0.13, 0.15]}, "the_cell's_lowest_and_highest_optical_vibration_per_cm": {"PBEsol": [48, 3157]}, "gap_eV": {"r²SCAN+rVV10": 2.31, "PBEsol": 1.98, "LDA": 1.94, "HSE06": 3.5, "dielectric-dependent hybrid": 3.2}, "dielectric-dependent_hybrid's_share_of_exact_exchange": 0.138, "space_group": {"r²SCAN+rVV10": "P1, whose arrangement is itself polar", "PBEsol": "P1, whose arrangement is itself polar", "LDA": "P1, whose arrangement is itself polar"}, "a_b_c_A": {"r²SCAN+rVV10": [4.585, 4.66, 2.998], "PBEsol": [4.589, 4.668, 2.988], "LDA": [4.533, 4.626, 2.966]}, "angles_deg": {"r²SCAN+rVV10": [90.0, 90.0, 90.9], "PBEsol": [90.0, 90.0, 91.0], "LDA": [90.0, 90.0, 90.8]}, "volume_per_formula_unit_A3": {"r²SCAN+rVV10": 32.02, "PBEsol": 32.0, "LDA": 31.09}, "mean_polar_shift_of_Ti_along_a_b_c_A": {"r²SCAN+rVV10": [-0.011, 0.024, 0.029], "PBEsol": [-0.013, 0.027, 0.043], "LDA": [-0.008, 0.023, 0.02]}, "polarisation_of_the_ions'_shifts_by_formal_charges_uC_per_cm2": {"r²SCAN+rVV10": 8.9, "PBEsol": 11.2, "LDA": 8.7}, "what_explains_them_in_r²SCAN+rVV10": {"by_element": {"Ti": {"mean_bond_A": 1.95, "shortest_bond_A": 1.838, "coordination": 5.7, "largest_shift_A": 0.22, "mean_PBEsol_born_charge_along_a_b_c_e": [5.95, 5.98, 7.23]}, "Gd": {"mean_bond_A": 2.221, "shortest_bond_A": 2.175, "coordination": 6.0, "largest_shift_A": 0.27, "mean_PBEsol_born_charge_along_a_b_c_e": [4.44, 4.44, 4.89]}, "O": {"largest_shift_A": 0.42, "mean_PBEsol_born_charge_along_a_b_c_e": [-2.96, -2.96, -3.55]}, "H": {"mean_bond_A": 0.982, "shortest_bond_A": 0.982, "coordination": 1.0, "largest_shift_A": 0.25, "mean_PBEsol_born_charge_along_a_b_c_e": [0.86, 0.52, 0.42]}}, "framework's_bonds": {"ideal": 96, "lost": 0, "new": 0}, "valence_edge": {"over_the_mean_potential_at_the_oxygen_cores_eV": 122.68, "elements'_shares": {"O": 0.98}}, "conduction_edge": {"over_the_mean_potential_at_the_oxygen_cores_eV": 124.99, "elements'_shares": {"Ti": 0.95, "O": 0.05}}}, "changes": {"from": "rutile TiO₂, stress-free", "1000 over the mean static permittivity": {"r²SCAN+rVV10": 2.7, "PBEsol": 3.0, "LDA": 2.3, "methods_agree_on_the_sign": "yes"}, "the permittivity between fields of ±1 MV/cm along the most polarisable axis": {"r²SCAN+rVV10": -44.0, "PBEsol": -92.0, "LDA": -50.0, "methods_agree_on_the_sign": "yes"}, "the gap, in eV": {"r²SCAN+rVV10": 0.1, "PBEsol": 0.11, "LDA": 0.1, "HSE06": 0.1, "dielectric-dependent hybrid": 0.2, "methods_agree_on_the_sign": "yes"}}, "r²SCAN+rVV10_structure": {"cell_A": [[4.548, 4.623, 5.996], [4.548, 4.623, -5.995], [-4.622, 4.698, -5.996]], "fractional_positions": {"Ti": "0.1305 0.3704 0.0164; 0.0075 0.9872 0.0069; 0.3694 0.1153 0.0041; 0.1317 0.8803 0.4985; 0.0122 0.4931 0.5231; 0.3778 0.6256 0.5145; 0.2718 0.2405 0.5231; 0.5062 0.0119 0.4928; 0.8805 0.1227 0.4946; 0.2429 0.7507 0.9837; 0.6331 0.8684 0.0096; 0.4957 0.4901 0.9989; 0.8495 0.6281 0.9730; 0.7562 0.2319 0.0108; 0.7485 0.7604 0.4894", "Gd": "0.6441 0.3959 0.4987", "O": "0.1004 0.1011 0.4936; 0.2252 0.2728 0.7008; 0.4758 0.0282 0.6959; 0.0406 0.4954 0.2947; 0.0857 0.6002 0.9836; 0.2840 0.2300 0.3061; 0.1557 0.1438 0.0109; 0.3334 0.3532 0.9863; 0.5966 0.0905 0.0031; 0.0249 0.9755 0.8041; 0.2729 0.7296 0.7958; 0.1491 0.6519 0.5072; 0.3424 0.8568 0.4947; 0.5277 0.4716 0.8065; 0.2091 0.7656 0.1946; 0.3900 0.4085 0.5092; 0.5723 0.6429 0.4892; 0.7896 0.2090 0.8314; 0.4512 0.5342 0.1679; 0.6656 0.1351 0.5044; 0.8818 0.3392 0.4834; 0.7125 0.2736 0.1935; 0.9719 0.0190 0.2037; 0.7185 0.7795 0.6928; 0.9517 0.5169 0.6890; 0.5278 0.9844 0.2991; 0.3984 0.9004 0.0020; 0.7699 0.7141 0.3079; 0.6497 0.6493 0.0008; 0.8402 0.8459 0.9978; 0.9031 0.3965 0.0099; 0.9050 0.8968 0.5031", "H": "0.1058 0.5801 0.2708"}}, "notes_on_the_results": {"doubts": ["In r²SCAN+rVV10, PBEsol and the LDA a field of 1 MV/cm seems to switch the cell to another polarisation or form, which may even lie slightly lower, so the permittivity between the fields includes that jump, and may not be reversible.", "In r²SCAN+rVV10, PBEsol and the LDA the cell is polar, so its permittivity may be a frozen ferroelectric's, and far from that at room temperature."]}, "run_times": ["a search with the learned potential PET-MAD, 2 runs (49 atoms): 195 to 291 s each on 16 vCPUs (AMD EPYC).", "a search with the learned potential PET-MAD, 2 runs (49 atoms): 325 to 689 s each on 32 vCPUs (AMD EPYC, Intel Xeon).", "PBEsol relaxation in VASP, 13 runs (49 atoms): 393 to 1,358 s each on 32 vCPUs (AMD EPYC, Intel Xeon).", "PBEsol forces on displaced atoms in VASP, 32 runs (49 atoms): 1,381 to 3,219 s each on 32 vCPUs (AMD EPYC, Intel Xeon).", "r²SCAN+rVV10 relaxation in VASP, 4 runs (49 atoms): 948 to 1,450 s each on 32 vCPUs (AMD EPYC).", "PBEsol permittivity and Born charges by perturbation theory in VASP, 3 runs (49 atoms): 1,882 to 3,732 s each on 32 vCPUs (AMD EPYC, Intel Xeon).", "r²SCAN+rVV10 forces on displaced atoms in VASP, 15 runs (49 atoms): 1,160 to 1,952 s each on 32 vCPUs (AMD EPYC, Intel Xeon).", "r²SCAN+rVV10 relaxation under constant forces in VASP, 8 runs (49 atoms): 997 to 3,763 s each on 32 vCPUs (AMD EPYC).", "r²SCAN+rVV10 levels on a fine mesh in VASP (49 atoms): 2,375 s on 32 vCPUs (AMD EPYC).", "PBEsol relaxation under constant forces in VASP, 4 runs (49 atoms): 794 to 1,325 s each on 32 vCPUs (AMD EPYC).", "PBEsol levels on a fine mesh in VASP, 3 runs (49 atoms): 660 to 961 s each on 32 vCPUs (AMD EPYC).", "LDA relaxation in VASP, 3 runs (49 atoms): 573 to 1,230 s each on 32 vCPUs (AMD EPYC, Intel Xeon).", "LDA forces on displaced atoms in VASP, 14 runs (49 atoms): 184 to 2,321 s each on 32 vCPUs (AMD EPYC, Intel Xeon).", "LDA permittivity and Born charges by perturbation theory in VASP (49 atoms): 5,485 s on 32 vCPUs (Intel Xeon).", "LDA relaxation under constant forces in VASP, 2 runs (49 atoms): 817 to 1,142 s each on 32 vCPUs (AMD EPYC, Intel Xeon).", "LDA levels on a fine mesh in VASP (49 atoms): 872 s on 32 vCPUs (AMD EPYC).", "HSE06 single point in VASP, 2 runs (49 atoms): 2,017 to 2,018 s each on 32 vCPUs (AMD EPYC).", "dielectric-dependent hybrid single point in VASP (49 atoms): 1,374 s on 32 vCPUs (Intel Xeon)."]}